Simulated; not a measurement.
{"material": "amorphous Zn₀.₈Tm₀.₂O₀.₉₄N₀.₁ on GaN", "family": "amorphous insulators on GaN and silicon carbide", "design": {"channel": "GaN", "host": "Zn", "guest": "Tm", "share": 0.2, "nitrogen": 0.1}, "what": "one periodic stack of amorphous Zn₀.₈Tm₀.₂O₀.₉₄N₀.₁ and GaN(0001), with two interfaces", "formula": "Ga120Tm13Zn52H18N127O70", "method": "Quenched from the melt with the learned potential PET-MAD, and partly relaxed in r²SCAN (our DFT code) with the channel's inner planes held. The barriers use this stack's line-up, HSE06 edges for the channel, and dielectric-dependent PBE0 edges for the vibrating glass. The channel is two mirrored halves, whose backs are capped with hydrogen and face each other across a gap.", "check_against_measurements": {"summary": "Barriers for holes were compared with 18 photoemission values from three groups, mostly of simple oxides on GaN. A change of insulator within one group's values was 0.63 eV off, against 1.03 eV for predicting no change, but among the metal oxides alone it was hardly better than predicting no change. Barriers for electrons failed the same check (1.6 eV off, no better than no change), and oxynitrides, the interface's own dipole and the other properties are unchecked.", "properties": {"barrier for holes": {"bar": "missed, with an error in a change of 0.63 eV, where 0.5 was allowed and predicting no change gives 1.03", "least_change_taken_as_resolved": "0.65 eV"}}, "failed": {"barrier for electrons": "an error in a change of 1.63 eV, against a bar of 0.50 and 1.60 for predicting no change"}}, "known_limit": "Against 12 measured cases on GaN and SiC, ten of this method's conduction edges were within about 0.8 eV, as often high as low. MgO's was about 3 eV too low, and that of an oxide of Al and Ti 1.5 eV too high. So a change in the barrier for electrons between insulators was no better than predicting none. Where our DFT code holds a lanthanide's 4f shell in the core, it uses pslibrary's PAW files with an added f projector. That projector was set by agreement with VASP, so a repeat in VASP isn't wholly independent.", "caveats": ["The learned potential treated Tm as Lu. DFT has Tm with its 4f shell in the core, so the edges leave out any 4f levels.", "By our own rule, a cell is partly crystallised if its cations' strongest Bragg peak is over half a perfect crystal's. Glassy ones have 0.15 to 0.4 of it, and some lie between.", "The hybrid's gaps of these glasses can miss those of real films by about 2 eV either way. Silica's is 9.9 eV against a measured 8.9 (Afanas'ev and Stesmans, 2000), and MgO's barriers on GaN are 2.3 eV for holes and 0.1 for electrons, against a measured 1.2 and 2.8 (Supardan and colleagues, 2019)."], "against_photoemission": "This very pair wasn't compared. In the check's ZnO on GaN, the barrier for holes is 0.71 eV below one group's measured value. Nitrogen moves the valence edge, and this design may miss by another amount.", "quench_ps": 14.4, "partly_crystallised": false, "strongest_bragg_peak_of_the_cations": 0.367, "barriers_ev": {"electrons": 0.153, "holes": -0.276}, "r2scan_gap_at_one_k_point_ev": 1.53, "largest_force_left_ev_angstrom": 0.062, "structure_from_learned_potential": {"lattice_angstrom": [[9.567, 5.524, 0.0], [-9.567, 5.524, 0.0], [0.0, 0.0, 46.989]], "sites_fractional": [["Ga", 0.9992, 0.5041, 0.5967], ["Ga", 0.1695, 0.8389, 0.5972], ["Ga", 0.0004, 0.0067, 0.5959], ["Ga", 0.1611, 0.3338, 0.5983], ["Ga", 0.3322, 0.6721, 0.5957], ["Ga", 0.333, 0.1707, 0.5983], ["Ga", 0.5002, 0.5043, 0.5966], ["Ga", 0.6668, 0.8378, 0.5956], ["Ga", 0.4971, 0.0058, 0.5969], ["Ga", 0.6652, 0.3373, 0.5966], ["Ga", 0.8316, 0.671, 0.5955], ["Ga", 0.8286, 0.168, 0.5955], ["N", 0.1648, 0.6703, 0.5833], ["N", 0.3316, 0.0051, 0.5832], ["N", 0.1677, 0.1728, 0.5839], ["N", 0.3296, 0.5011, 0.5845], ["N", 0.4996, 0.8384, 0.5832], ["N", 0.4985, 0.3369, 0.5836], ["N", 0.6649, 0.6701, 0.5828], ["N", 0.8327, 0.0032, 0.5826], ["N", 0.6637, 0.1707, 0.5829], ["N", 0.8329, 0.5039, 0.5834], ["N", 0.001, 0.8379, 0.5837], ["N", 0.9981, 0.3364, 0.5838], ["Ga", 0.1664, 0.6672, 0.5416], ["Ga", 0.333, 0.0007, 0.5418], ["Ga", 0.1673, 0.1677, 0.542], ["Ga", 0.3328, 0.4996, 0.5421], ["Ga", 0.5, 0.8343, 0.5416], ["Ga", 0.4996, 0.3331, 0.5419], ["Ga", 0.6663, 0.6666, 0.5413], ["Ga", 0.8332, 0.0001, 0.5412], ["Ga", 0.666, 0.167, 0.5415], ["Ga", 0.8335, 0.5001, 0.5417], ["Ga", 0.0006, 0.834, 0.5418], ["Ga", 0.0004, 0.3337, 0.5418], ["N", 0.0, 0.5, 0.5282], ["N", 0.1667, 0.8333, 0.5282], ["N", 0.0, 0.0, 0.5282], ["N", 0.1667, 0.3333, 0.5282], ["N", 0.3333, 0.6667, 0.5282], ["N", 0.3333, 0.1667, 0.5282], ["N", 0.5, 0.5, 0.5282], ["N", 0.6667, 0.8333, 0.5282], ["N", 0.5, 0.0, 0.5282], ["N", 0.6667, 0.3333, 0.5282], ["N", 0.8333, 0.6667, 0.5282], ["N", 0.8333, 0.1667, 0.5282], ["Ga", 0.0, 0.5, 0.4866], ["Ga", 0.1667, 0.8333, 0.4866], ["Ga", 0.0, 0.0, 0.4866], ["Ga", 0.1667, 0.3333, 0.4866], ["Ga", 0.3333, 0.6667, 0.4866], ["Ga", 0.3333, 0.1667, 0.4866], ["Ga", 0.5, 0.5, 0.4866], ["Ga", 0.6667, 0.8333, 0.4866], ["Ga", 0.5, 0.0, 0.4866], ["Ga", 0.6667, 0.3333, 0.4866], ["Ga", 0.8333, 0.6667, 0.4866], ["Ga", 0.8333, 0.1667, 0.4866], ["N", 0.1667, 0.6667, 0.4729], ["N", 0.3333, 1.0, 0.4729], ["N", 0.1667, 0.1667, 0.4729], ["N", 0.3333, 0.5, 0.4729], ["N", 0.5, 0.8333, 0.4729], ["N", 0.5, 0.3333, 0.4729], ["N", 0.6667, 0.6667, 0.4729], ["N", 0.8333, 1.0, 0.4729], ["N", 0.6667, 0.1667, 0.4729], ["N", 0.8333, 0.5, 0.4729], ["N", 0.0, 0.8333, 0.4729], ["N", 1.0, 0.3333, 0.4729], ["Ga", 0.1667, 0.6667, 0.4313], ["Ga", 0.3333, 1.0, 0.4313], ["Ga", 0.1667, 0.1667, 0.4313], ["Ga", 0.3333, 0.5, 0.4313], ["Ga", 0.5, 0.8333, 0.4313], ["Ga", 0.5, 0.3333, 0.4313], ["Ga", 0.6667, 0.6667, 0.4313], ["Ga", 0.8333, 1.0, 0.4313], ["Ga", 0.6667, 0.1667, 0.4313], ["Ga", 0.8333, 0.5, 0.4313], ["Ga", 0.0, 0.8333, 0.4313], ["Ga", 1.0, 0.3333, 0.4313], ["N", 0.0, 0.5, 0.4177], ["N", 0.1667, 0.8333, 0.4177], ["N", 0.0, 0.0, 0.4177], ["N", 0.1667, 0.3333, 0.4177], ["N", 0.3333, 0.6667, 0.4177], ["N", 0.3333, 0.1667, 0.4177], ["N", 0.5, 0.5, 0.4177], ["N", 0.6667, 0.8333, 0.4177], ["N", 0.5, 0.0, 0.4177], ["N", 0.6667, 0.3333, 0.4177], ["N", 0.8333, 0.6667, 0.4177], ["N", 0.8333, 0.1667, 0.4177], ["Ga", 0.0, 0.5, 0.376], ["Ga", 0.1667, 0.8333, 0.376], ["Ga", 0.0, 0.0, 0.376], ["Ga", 0.1667, 0.3333, 0.376], ["Ga", 0.3333, 0.6667, 0.376], ["Ga", 0.3333, 0.1667, 0.376], ["Ga", 0.5, 0.5, 0.376], ["Ga", 0.6667, 0.8333, 0.376], ["Ga", 0.5, 0.0, 0.376], ["Ga", 0.6667, 0.3333, 0.376], ["Ga", 0.8333, 0.6667, 0.376], ["Ga", 0.8333, 0.1667, 0.376], ["N", 0.1667, 0.6667, 0.3624], ["N", 0.3333, 1.0, 0.3624], ["N", 0.1667, 0.1667, 0.3624], ["N", 0.3333, 0.5, 0.3624], ["N", 0.5, 0.8333, 0.3624], ["N", 0.5, 0.3333, 0.3624], ["N", 0.6667, 0.6667, 0.3624], ["N", 0.8333, 1.0, 0.3624], ["N", 0.6667, 0.1667, 0.3624], ["N", 0.8333, 0.5, 0.3624], ["N", 0.0, 0.8333, 0.3624], ["N", 1.0, 0.3333, 0.3624], ["H", 0.3333, 1.0, 0.3407], ["H", 0.1667, 0.1667, 0.3407], ["H", 0.3333, 0.5, 0.3407], ["H", 0.5, 0.8333, 0.3407], ["H", 0.6667, 0.6667, 0.3407], ["H", 0.6667, 0.1667, 0.3407], ["H", 0.8333, 0.5, 0.3407], ["H", 0.0, 0.8333, 0.3407], ["H", 1.0, 0.3333, 0.3407], ["Ga", 0.9994, 0.5028, 0.0002], ["Ga", 0.1709, 0.8392, 0.9989], ["Ga", 0.0013, 0.0012, 0.0001], ["Ga", 0.1656, 0.3364, 0.9997], ["Ga", 0.3332, 0.6704, 0.0008], ["Ga", 0.3364, 0.169, 0.008], ["Ga", 0.502, 0.5044, 0.0018], ["Ga", 0.6686, 0.8331, 0.0008], ["Ga", 0.5077, 0.0046, 0.996], ["Ga", 0.6674, 0.3344, 0.0002], ["Ga", 0.8367, 0.6711, 0.9987], ["Ga", 0.837, 0.1711, 0.9999], ["N", 0.1669, 0.6715, 0.0135], ["N", 0.34, 0.0029, 0.0129], ["N", 0.168, 0.1695, 0.0135], ["N", 0.3325, 0.5018, 0.0137], ["N", 0.5021, 0.8369, 0.0131], ["N", 0.5017, 0.337, 0.0147], ["N", 0.6699, 0.6684, 0.0143], ["N", 0.8358, 0.0029, 0.0133], ["N", 0.6692, 0.1681, 0.0133], ["N", 0.8323, 0.5027, 0.0133], ["N", 0.0046, 0.8373, 0.0133], ["N", 0.0015, 0.3366, 0.0139], ["Ga", 0.1665, 0.6669, 0.0551], ["Ga", 0.3344, 0.9975, 0.0556], ["Ga", 0.1649, 0.1669, 0.0561], ["Ga", 0.3329, 0.5004, 0.0553], ["Ga", 0.5006, 0.8343, 0.0548], ["Ga", 0.5023, 0.3356, 0.0566], ["Ga", 0.668, 0.6675, 0.0555], ["Ga", 0.8334, 0.0006, 0.0552], ["Ga", 0.6664, 0.1661, 0.0547], ["Ga", 0.8336, 0.501, 0.0549], ["Ga", 0.0004, 0.8333, 0.0549], ["Ga", 0.9997, 0.3336, 0.0553], ["N", 0.0, 0.5, 0.0689], ["N", 0.1667, 0.8333, 0.0689], ["N", 0.0, 0.0, 0.0689], ["N", 0.1667, 0.3333, 0.0689], ["N", 0.3333, 0.6667, 0.0689], ["N", 0.3333, 0.1667, 0.0689], ["N", 0.5, 0.5, 0.0689], ["N", 0.6667, 0.8333, 0.0689], ["N", 0.5, 0.0, 0.0689], ["N", 0.6667, 0.3333, 0.0689], ["N", 0.8333, 0.6667, 0.0689], ["N", 0.8333, 0.1667, 0.0689], ["Ga", 0.0, 0.5, 0.1105], ["Ga", 0.1667, 0.8333, 0.1105], ["Ga", 0.0, 0.0, 0.1105], ["Ga", 0.1667, 0.3333, 0.1105], ["Ga", 0.3333, 0.6667, 0.1105], ["Ga", 0.3333, 0.1667, 0.1105], ["Ga", 0.5, 0.5, 0.1105], ["Ga", 0.6667, 0.8333, 0.1105], ["Ga", 0.5, 0.0, 0.1105], ["Ga", 0.6667, 0.3333, 0.1105], ["Ga", 0.8333, 0.6667, 0.1105], ["Ga", 0.8333, 0.1667, 0.1105], ["N", 0.1667, 0.6667, 0.1242], ["N", 0.3333, 1.0, 0.1242], ["N", 0.1667, 0.1667, 0.1242], ["N", 0.3333, 0.5, 0.1242], ["N", 0.5, 0.8333, 0.1242], ["N", 0.5, 0.3333, 0.1242], ["N", 0.6667, 0.6667, 0.1242], ["N", 0.8333, 1.0, 0.1242], ["N", 0.6667, 0.1667, 0.1242], ["N", 0.8333, 0.5, 0.1242], ["N", 0.0, 0.8333, 0.1242], ["N", 1.0, 0.3333, 0.1242], ["Ga", 0.1667, 0.6667, 0.1658], ["Ga", 0.3333, 1.0, 0.1658], ["Ga", 0.1667, 0.1667, 0.1658], ["Ga", 0.3333, 0.5, 0.1658], ["Ga", 0.5, 0.8333, 0.1658], ["Ga", 0.5, 0.3333, 0.1658], ["Ga", 0.6667, 0.6667, 0.1658], ["Ga", 0.8333, 1.0, 0.1658], ["Ga", 0.6667, 0.1667, 0.1658], ["Ga", 0.8333, 0.5, 0.1658], ["Ga", 0.0, 0.8333, 0.1658], ["Ga", 1.0, 0.3333, 0.1658], ["N", 0.0, 0.5, 0.1794], ["N", 0.1667, 0.8333, 0.1794], ["N", 0.0, 0.0, 0.1794], ["N", 0.1667, 0.3333, 0.1794], ["N", 0.3333, 0.6667, 0.1794], ["N", 0.3333, 0.1667, 0.1794], ["N", 0.5, 0.5, 0.1794], ["N", 0.6667, 0.8333, 0.1794], ["N", 0.5, 0.0, 0.1794], ["N", 0.6667, 0.3333, 0.1794], ["N", 0.8333, 0.6667, 0.1794], ["N", 0.8333, 0.1667, 0.1794], ["Ga", 0.0, 0.5, 0.2211], ["Ga", 0.1667, 0.8333, 0.2211], ["Ga", 0.0, 0.0, 0.2211], ["Ga", 0.1667, 0.3333, 0.2211], ["Ga", 0.3333, 0.6667, 0.2211], ["Ga", 0.3333, 0.1667, 0.2211], ["Ga", 0.5, 0.5, 0.2211], ["Ga", 0.6667, 0.8333, 0.2211], ["Ga", 0.5, 0.0, 0.2211], ["Ga", 0.6667, 0.3333, 0.2211], ["Ga", 0.8333, 0.6667, 0.2211], ["Ga", 0.8333, 0.1667, 0.2211], ["N", 0.1667, 0.6667, 0.2347], ["N", 0.3333, 1.0, 0.2347], ["N", 0.1667, 0.1667, 0.2347], ["N", 0.3333, 0.5, 0.2347], ["N", 0.5, 0.8333, 0.2347], ["N", 0.5, 0.3333, 0.2347], ["N", 0.6667, 0.6667, 0.2347], ["N", 0.8333, 1.0, 0.2347], ["N", 0.6667, 0.1667, 0.2347], ["N", 0.8333, 0.5, 0.2347], ["N", 0.0, 0.8333, 0.2347], ["N", 1.0, 0.3333, 0.2347], ["H", 0.3333, 1.0, 0.2564], ["H", 0.1667, 0.1667, 0.2564], ["H", 0.3333, 0.5, 0.2564], ["H", 0.5, 0.8333, 0.2564], ["H", 0.6667, 0.6667, 0.2564], ["H", 0.6667, 0.1667, 0.2564], ["H", 0.8333, 0.5, 0.2564], ["H", 0.0, 0.8333, 0.2564], ["H", 1.0, 0.3333, 0.2564], ["Zn", 0.8243, 0.0058, 0.654], ["Tm", 0.8724, 0.4747, 0.8343], ["O", 0.198, 0.8311, 0.788], ["O", 0.1309, 0.0185, 0.9082], ["Tm", 0.1522, 0.6711, 0.9359], ["O", 0.2692, 0.8744, 0.8455], ["Zn", 0.4281, 0.964, 0.8719], ["N", 0.1664, 0.6689, 0.6976], ["N", 0.0447, 0.2273, 0.8627], ["Zn", 0.8295, 0.5099, 0.6526], ["O", 0.1614, 0.3304, 0.9603], ["Zn", 0.5113, 0.8329, 0.944], ["O", 0.5061, 0.6047, 0.7412], ["O", 0.539, 0.4173, 0.6933], ["O", 0.9975, 0.0122, 0.6355], ["O", 0.6667, 0.3462, 0.6363], ["Tm", 0.6932, 0.3436, 0.7113], ["O", 0.6674, 0.4101, 0.8544], ["O", 0.8265, 0.2589, 0.8403], ["Zn", 0.3947, 0.6607, 0.7647], ["O", 0.8146, 0.9706, 0.9052], ["Zn", 0.1548, 0.7083, 0.8208], ["O", 0.3117, 0.9784, 0.721], ["O", 0.5028, 0.5147, 0.6365], ["Zn", 0.3259, 0.2649, 0.7916], ["Tm", 0.9346, 0.9316, 0.7135], ["Zn", 0.8315, 0.0019, 0.945], ["Zn", 0.1649, 0.6727, 0.6556], ["O", 0.4175, 0.6895, 0.8045], ["Zn", 0.3376, 0.6761, 0.8879], ["N", 0.5253, 0.0056, 0.9557], ["O", 0.9974, 0.5078, 0.637], ["Zn", 0.8748, 0.5708, 0.7557], ["Zn", 0.5084, 0.0163, 0.7156], ["O", 0.0793, 0.0553, 0.7484], ["Zn", 0.5832, 0.8174, 0.8242], ["O", 0.1834, 0.5724, 0.76], ["Zn", 0.6639, 0.6792, 0.6555], ["O", 0.1712, 0.5027, 0.9119], ["Zn", 0.6131, 0.8147, 0.7221], ["O", 0.3614, 0.2952, 0.7517], ["Zn", 0.0121, 0.7057, 0.7012], ["O", 0.3604, 0.5426, 0.8654], ["O", 0.0256, 0.9575, 0.8537], ["O", 0.4792, 0.4446, 0.807], ["O", 0.9995, 0.7634, 0.7426], ["Zn", 0.2675, 0.1176, 0.7311], ["Zn", 0.105, 0.4964, 0.7192], ["O", 0.1006, 0.5172, 0.8285], ["O", 0.6761, 0.8282, 0.961], ["Zn", 0.1618, 0.1516, 0.8397], ["Zn", 0.8607, 0.7975, 0.8359], ["Tm", 0.1077, 0.8422, 0.876], ["O", 0.5041, 0.5045, 0.9627], ["Zn", 0.8076, 0.989, 0.779], ["Zn", 0.0147, 0.848, 0.941], ["O", 0.335, 0.1794, 0.6375], ["Zn", 0.3266, 0.5068, 0.65], ["Zn", 0.1075, 0.2425, 0.7616], ["Tm", 0.2866, 0.5008, 0.8228], ["O", 0.9387, 0.0925, 0.6873], ["Zn", 0.6782, 0.5921, 0.711], ["O", 0.3312, 0.6795, 0.6355], ["Zn", 0.1492, 0.1674, 0.9376], ["O", 0.2126, 0.0799, 0.8056], ["O", 0.9241, 0.218, 0.7759], ["O", 0.5009, 0.7111, 0.9125], ["O", 0.5727, 0.927, 0.8588], ["Tm", 0.3396, 0.5019, 0.9379], ["Zn", 0.3285, 0.1836, 0.8908], ["O", 0.3594, 0.2843, 0.8542], ["O", 0.6339, 0.3077, 0.962], ["Zn", 0.6519, 0.8424, 0.8847], ["O", 0.1849, 0.857, 0.9593], ["O", 0.5449, 0.8926, 0.6896], ["Zn", 0.9002, 0.261, 0.8797], ["O", 0.4908, 0.0087, 0.6361], ["O", 0.6599, 0.1593, 0.7386], ["O", 0.1712, 0.8411, 0.637], ["O", 0.0002, 0.699, 0.9107], ["O", 0.6678, 0.8421, 0.6357], ["O", 0.8616, 0.8638, 0.7973], ["O", 0.909, 0.4183, 0.7352], ["Zn", 0.6555, 0.1717, 0.6556], ["Zn", 0.3878, 0.9971, 0.9298], ["Tm", 0.2223, 0.7806, 0.7452], ["O", 0.8853, 0.502, 0.7918], ["O", 0.7864, 0.9708, 0.7378], ["Zn", 0.3641, 0.7255, 0.6998], ["O", 0.8489, 0.1759, 0.9599], ["O", 0.6602, 0.9863, 0.7997], ["O", 0.0073, 0.0112, 0.9601], ["N", 0.8171, 0.3249, 0.9084], ["O", 0.1171, 0.3274, 0.7241], ["O", 0.6708, 0.7315, 0.8513], ["O", 0.0694, 0.8945, 0.6858], ["Tm", 0.0532, 0.9097, 0.781], ["Zn", 0.6127, 0.1217, 0.7772], ["Zn", 0.5739, 0.402, 0.939], ["O", 0.9999, 0.5063, 0.9614], ["O", 0.2895, 0.8123, 0.9013], ["Zn", 0.6394, 0.2765, 0.8872], ["O", 0.8165, 0.1615, 0.6346], ["Zn", 0.9954, 0.4273, 0.7746], ["O", 0.9658, 0.6918, 0.8442], ["Zn", 0.6464, 0.0952, 0.8324], ["Zn", 0.5022, 0.8507, 0.6501], ["N", 0.4588, 0.1204, 0.8962], ["Zn", 0.5126, 0.2947, 0.8275], ["Tm", 0.5535, 0.5177, 0.8673], ["O", 0.7338, 0.7675, 0.6934], ["O", 0.8219, 0.2768, 0.6849], ["O", 0.3284, 0.6691, 0.9612], ["Zn", 0.1214, 0.1703, 0.6633], ["Zn", 0.5499, 0.4956, 0.7689], ["Zn", 0.9643, 0.3278, 0.6553], ["O", 0.6845, 0.489, 0.7445], ["Zn", 0.9821, 0.2537, 0.821], ["Zn", 0.984, 0.0479, 0.8846], ["Zn", 0.6844, 0.1843, 0.9407], ["Zn", 0.3376, 0.9966, 0.8115], ["Zn", 0.1979, 0.3727, 0.8834], ["O", 0.8279, 0.6771, 0.6355], ["O", 0.4344, 0.82, 0.7399], ["Zn", 0.8278, 0.5241, 0.9112], ["Zn", 0.4965, 0.3401, 0.6557], ["O", 0.3658, 0.5622, 0.688], ["O", 0.83, 0.5563, 0.6915], ["O", 0.5242, 0.161, 0.6857], ["O", 0.2958, 0.3162, 0.913], ["N", 0.5263, 0.1461, 0.8101], ["Zn", 0.6822, 0.6745, 0.9393], ["N", 0.6533, 0.534, 0.9089], ["O", 0.847, 0.6952, 0.9601], ["O", 0.1682, 0.3042, 0.8015], ["Tm", 0.3513, 0.401, 0.7134], ["Zn", 0.9783, 0.3539, 0.9382], ["Tm", 0.3058, 0.0309, 0.6719], ["O", 0.1466, 0.3371, 0.6396], ["Zn", 0.9967, 0.8424, 0.6483], ["Tm", 0.8739, 0.1974, 0.7238], ["O", 0.2576, 0.1893, 0.6915]]}, "structure_after_r2scan": {"lattice_angstrom": [[9.567, 5.524, 0.0], [-9.567, 5.524, 0.0], [0.0, 0.0, 46.989]], "sites_fractional": [["Ga", 0.9963, 0.4976, 0.5968], ["Ga", 0.1676, 0.8326, 0.5975], ["Ga", 0.9983, 0.0004, 0.5963], ["Ga", 0.1575, 0.3267, 0.5988], ["Ga", 0.3296, 0.6654, 0.5961], ["Ga", 0.3306, 0.1646, 0.5985], ["Ga", 0.4978, 0.4982, 0.5969], ["Ga", 0.6647, 0.832, 0.596], ["Ga", 0.495, 0.9993, 0.5971], ["Ga", 0.6621, 0.3306, 0.5968], ["Ga", 0.8287, 0.6649, 0.5957], ["Ga", 0.8263, 0.1619, 0.5956], ["N", 0.1627, 0.6643, 0.5833], ["N", 0.3295, 0.9993, 0.5832], ["N", 0.1653, 0.167, 0.5839], ["N", 0.327, 0.4948, 0.5845], ["N", 0.4974, 0.8322, 0.5833], ["N", 0.4963, 0.3316, 0.5835], ["N", 0.6625, 0.6647, 0.5828], ["N", 0.8308, 0.9975, 0.5826], ["N", 0.6616, 0.1649, 0.5828], ["N", 0.8302, 0.4981, 0.5834], ["N", 0.9989, 0.8321, 0.5837], ["N", 0.9958, 0.3307, 0.5837], ["Ga", 0.166, 0.6667, 0.5418], ["Ga", 0.3329, 0.0003, 0.542], ["Ga", 0.1672, 0.1674, 0.5423], ["Ga", 0.3322, 0.4987, 0.5424], ["Ga", 0.4998, 0.8337, 0.5418], ["Ga", 0.4993, 0.3328, 0.5421], ["Ga", 0.666, 0.6664, 0.5415], ["Ga", 0.8332, 0.9997, 0.5414], ["Ga", 0.6657, 0.1665, 0.5417], ["Ga", 0.8329, 0.4995, 0.5418], ["Ga", 0.0004, 0.8334, 0.542], ["Ga", 0.0001, 0.3332, 0.542], ["N", 0.0, 0.5, 0.5282], ["N", 0.1667, 0.8333, 0.5282], ["N", 0.0, 0.0, 0.5282], ["N", 0.1667, 0.3333, 0.5282], ["N", 0.3333, 0.6667, 0.5282], ["N", 0.3333, 0.1667, 0.5282], ["N", 0.5, 0.5, 0.5282], ["N", 0.6667, 0.8333, 0.5282], ["N", 0.5, 0.0, 0.5282], ["N", 0.6667, 0.3333, 0.5282], ["N", 0.8333, 0.6667, 0.5282], ["N", 0.8333, 0.1667, 0.5282], ["Ga", 0.0, 0.5, 0.4866], ["Ga", 0.1667, 0.8333, 0.4866], ["Ga", 0.0, 0.0, 0.4866], ["Ga", 0.1667, 0.3333, 0.4866], ["Ga", 0.3333, 0.6667, 0.4866], ["Ga", 0.3333, 0.1667, 0.4866], ["Ga", 0.5, 0.5, 0.4866], ["Ga", 0.6667, 0.8333, 0.4866], ["Ga", 0.5, 0.0, 0.4866], ["Ga", 0.6667, 0.3333, 0.4866], ["Ga", 0.8333, 0.6667, 0.4866], ["Ga", 0.8333, 0.1667, 0.4866], ["N", 0.1667, 0.6667, 0.4729], ["N", 0.3333, 1.0, 0.4729], ["N", 0.1667, 0.1667, 0.4729], ["N", 0.3333, 0.5, 0.4729], ["N", 0.5, 0.8333, 0.4729], ["N", 0.5, 0.3333, 0.4729], ["N", 0.6667, 0.6667, 0.4729], ["N", 0.8333, 1.0, 0.4729], ["N", 0.6667, 0.1667, 0.4729], ["N", 0.8333, 0.5, 0.4729], ["N", 0.0, 0.8333, 0.4729], ["N", 1.0, 0.3333, 0.4729], ["Ga", 0.1667, 0.6667, 0.4313], ["Ga", 0.3333, 1.0, 0.4313], ["Ga", 0.1667, 0.1667, 0.4313], ["Ga", 0.3333, 0.5, 0.4313], ["Ga", 0.5, 0.8333, 0.4313], ["Ga", 0.5, 0.3333, 0.4313], ["Ga", 0.6667, 0.6667, 0.4313], ["Ga", 0.8333, 1.0, 0.4313], ["Ga", 0.6667, 0.1667, 0.4313], ["Ga", 0.8333, 0.5, 0.4313], ["Ga", 0.0, 0.8333, 0.4313], ["Ga", 1.0, 0.3333, 0.4313], ["N", 0.0, 0.5, 0.4177], ["N", 0.1667, 0.8333, 0.4177], ["N", 0.0, 0.0, 0.4177], ["N", 0.1667, 0.3333, 0.4177], ["N", 0.3333, 0.6667, 0.4177], ["N", 0.3333, 0.1667, 0.4177], ["N", 0.5, 0.5, 0.4177], ["N", 0.6667, 0.8333, 0.4177], ["N", 0.5, 0.0, 0.4177], ["N", 0.6667, 0.3333, 0.4177], ["N", 0.8333, 0.6667, 0.4177], ["N", 0.8333, 0.1667, 0.4177], ["Ga", 0.0, 0.5, 0.376], ["Ga", 0.1667, 0.8333, 0.376], ["Ga", 0.0, 0.0, 0.376], ["Ga", 0.1667, 0.3333, 0.376], ["Ga", 0.3333, 0.6667, 0.376], ["Ga", 0.3333, 0.1667, 0.376], ["Ga", 0.5, 0.5, 0.376], ["Ga", 0.6667, 0.8333, 0.376], ["Ga", 0.5, 0.0, 0.376], ["Ga", 0.6667, 0.3333, 0.376], ["Ga", 0.8333, 0.6667, 0.376], ["Ga", 0.8333, 0.1667, 0.376], ["N", 0.1667, 0.6667, 0.3624], ["N", 0.3333, 1.0, 0.3624], ["N", 0.1667, 0.1667, 0.3624], ["N", 0.3333, 0.5, 0.3624], ["N", 0.5, 0.8333, 0.3624], ["N", 0.5, 0.3333, 0.3624], ["N", 0.6667, 0.6667, 0.3624], ["N", 0.8333, 1.0, 0.3624], ["N", 0.6667, 0.1667, 0.3624], ["N", 0.8333, 0.5, 0.3624], ["N", 0.0, 0.8333, 0.3624], ["N", 1.0, 0.3333, 0.3624], ["H", 0.3333, 1.0, 0.3407], ["H", 0.1667, 0.1667, 0.3407], ["H", 0.3333, 0.5, 0.3407], ["H", 0.5, 0.8333, 0.3407], ["H", 0.6667, 0.6667, 0.3407], ["H", 0.6667, 0.1667, 0.3407], ["H", 0.8333, 0.5, 0.3407], ["H", 0.0, 0.8333, 0.3407], ["H", 1.0, 0.3333, 0.3407], ["Ga", 0.0002, 0.5004, 0.0003], ["Ga", 0.1726, 0.8377, 0.9986], ["Ga", 0.0024, 0.9999, 0.9998], ["Ga", 0.1699, 0.3347, 0.0002], ["Ga", 0.3347, 0.6679, 0.0004], ["Ga", 0.3376, 0.1683, 0.0076], ["Ga", 0.5036, 0.5039, 0.0017], ["Ga", 0.6709, 0.8325, 0.0003], ["Ga", 0.5088, 0.003, 0.9957], ["Ga", 0.6676, 0.3324, 0.0003], ["Ga", 0.8389, 0.6708, 0.9988], ["Ga", 0.8397, 0.1708, 0.9996], ["N", 0.1686, 0.67, 0.0134], ["N", 0.3414, 0.0021, 0.0129], ["N", 0.1686, 0.1663, 0.0142], ["N", 0.3353, 0.5017, 0.0142], ["N", 0.5037, 0.8354, 0.0129], ["N", 0.5027, 0.3364, 0.0149], ["N", 0.6719, 0.6683, 0.0143], ["N", 0.8373, 0.0021, 0.0134], ["N", 0.671, 0.1668, 0.0133], ["N", 0.833, 0.5012, 0.0133], ["N", 0.0068, 0.8368, 0.0135], ["N", 0.0045, 0.3354, 0.014], ["Ga", 0.1667, 0.667, 0.0548], ["Ga", 0.3347, 0.9977, 0.0552], ["Ga", 0.1649, 0.1665, 0.056], ["Ga", 0.3333, 0.5006, 0.0553], ["Ga", 0.5007, 0.834, 0.0544], ["Ga", 0.5022, 0.3355, 0.0564], ["Ga", 0.6682, 0.6676, 0.0553], ["Ga", 0.8335, 0.0004, 0.0549], ["Ga", 0.6669, 0.1658, 0.0545], ["Ga", 0.8334, 0.5007, 0.0548], ["Ga", 0.0008, 0.8334, 0.0547], ["Ga", 0.0, 0.3336, 0.0551], ["N", 0.0, 0.5, 0.0689], ["N", 0.1667, 0.8333, 0.0689], ["N", 0.0, 0.0, 0.0689], ["N", 0.1667, 0.3333, 0.0689], ["N", 0.3333, 0.6667, 0.0689], ["N", 0.3333, 0.1667, 0.0689], ["N", 0.5, 0.5, 0.0689], ["N", 0.6667, 0.8333, 0.0689], ["N", 0.5, 0.0, 0.0689], ["N", 0.6667, 0.3333, 0.0689], ["N", 0.8333, 0.6667, 0.0689], ["N", 0.8333, 0.1667, 0.0689], ["Ga", 0.0, 0.5, 0.1105], ["Ga", 0.1667, 0.8333, 0.1105], ["Ga", 0.0, 0.0, 0.1105], ["Ga", 0.1667, 0.3333, 0.1105], ["Ga", 0.3333, 0.6667, 0.1105], ["Ga", 0.3333, 0.1667, 0.1105], ["Ga", 0.5, 0.5, 0.1105], ["Ga", 0.6667, 0.8333, 0.1105], ["Ga", 0.5, 0.0, 0.1105], ["Ga", 0.6667, 0.3333, 0.1105], ["Ga", 0.8333, 0.6667, 0.1105], ["Ga", 0.8333, 0.1667, 0.1105], ["N", 0.1667, 0.6667, 0.1242], ["N", 0.3333, 1.0, 0.1242], ["N", 0.1667, 0.1667, 0.1242], ["N", 0.3333, 0.5, 0.1242], ["N", 0.5, 0.8333, 0.1242], ["N", 0.5, 0.3333, 0.1242], ["N", 0.6667, 0.6667, 0.1242], ["N", 0.8333, 1.0, 0.1242], ["N", 0.6667, 0.1667, 0.1242], ["N", 0.8333, 0.5, 0.1242], ["N", 0.0, 0.8333, 0.1242], ["N", 1.0, 0.3333, 0.1242], ["Ga", 0.1667, 0.6667, 0.1658], ["Ga", 0.3333, 1.0, 0.1658], ["Ga", 0.1667, 0.1667, 0.1658], ["Ga", 0.3333, 0.5, 0.1658], ["Ga", 0.5, 0.8333, 0.1658], ["Ga", 0.5, 0.3333, 0.1658], ["Ga", 0.6667, 0.6667, 0.1658], ["Ga", 0.8333, 1.0, 0.1658], ["Ga", 0.6667, 0.1667, 0.1658], ["Ga", 0.8333, 0.5, 0.1658], ["Ga", 0.0, 0.8333, 0.1658], ["Ga", 1.0, 0.3333, 0.1658], ["N", 0.0, 0.5, 0.1794], ["N", 0.1667, 0.8333, 0.1794], ["N", 0.0, 0.0, 0.1794], ["N", 0.1667, 0.3333, 0.1794], ["N", 0.3333, 0.6667, 0.1794], ["N", 0.3333, 0.1667, 0.1794], ["N", 0.5, 0.5, 0.1794], ["N", 0.6667, 0.8333, 0.1794], ["N", 0.5, 0.0, 0.1794], ["N", 0.6667, 0.3333, 0.1794], ["N", 0.8333, 0.6667, 0.1794], ["N", 0.8333, 0.1667, 0.1794], ["Ga", 0.0, 0.5, 0.2211], ["Ga", 0.1667, 0.8333, 0.2211], ["Ga", 0.0, 0.0, 0.2211], ["Ga", 0.1667, 0.3333, 0.2211], ["Ga", 0.3333, 0.6667, 0.2211], ["Ga", 0.3333, 0.1667, 0.2211], ["Ga", 0.5, 0.5, 0.2211], ["Ga", 0.6667, 0.8333, 0.2211], ["Ga", 0.5, 0.0, 0.2211], ["Ga", 0.6667, 0.3333, 0.2211], ["Ga", 0.8333, 0.6667, 0.2211], ["Ga", 0.8333, 0.1667, 0.2211], ["N", 0.1667, 0.6667, 0.2347], ["N", 0.3333, 1.0, 0.2347], ["N", 0.1667, 0.1667, 0.2347], ["N", 0.3333, 0.5, 0.2347], ["N", 0.5, 0.8333, 0.2347], ["N", 0.5, 0.3333, 0.2347], ["N", 0.6667, 0.6667, 0.2347], ["N", 0.8333, 1.0, 0.2347], ["N", 0.6667, 0.1667, 0.2347], ["N", 0.8333, 0.5, 0.2347], ["N", 0.0, 0.8333, 0.2347], ["N", 1.0, 0.3333, 0.2347], ["H", 0.3333, 1.0, 0.2564], ["H", 0.1667, 0.1667, 0.2564], ["H", 0.3333, 0.5, 0.2564], ["H", 0.5, 0.8333, 0.2564], ["H", 0.6667, 0.6667, 0.2564], ["H", 0.6667, 0.1667, 0.2564], ["H", 0.8333, 0.5, 0.2564], ["H", 0.0, 0.8333, 0.2564], ["H", 1.0, 0.3333, 0.2564], ["Zn", 0.8196, 0.9935, 0.6542], ["Tm", 0.8688, 0.4535, 0.8353], ["O", 0.1912, 0.7988, 0.7879], ["O", 0.1276, 0.0053, 0.9094], ["Tm", 0.1542, 0.6618, 0.9357], ["O", 0.2566, 0.8298, 0.8445], ["Zn", 0.4127, 0.953, 0.8703], ["N", 0.1531, 0.64, 0.6975], ["N", 0.0441, 0.2138, 0.8638], ["Zn", 0.8216, 0.4965, 0.6524], ["O", 0.1855, 0.3249, 0.9619], ["Zn", 0.513, 0.8279, 0.9439], ["O", 0.4872, 0.5744, 0.7424], ["O", 0.5258, 0.393, 0.6941], ["O", 0.9929, 0.9987, 0.6356], ["O", 0.6601, 0.3314, 0.6363], ["Tm", 0.681, 0.3199, 0.7119], ["O", 0.6551, 0.3876, 0.8542], ["O", 0.8091, 0.2277, 0.8428], ["Zn", 0.3748, 0.6269, 0.7661], ["O", 0.8145, 0.9949, 0.9032], ["Zn", 0.2025, 0.6706, 0.8161], ["O", 0.301, 0.9516, 0.7197], ["O", 0.4986, 0.5027, 0.6367], ["Zn", 0.3148, 0.2244, 0.7907], ["Tm", 0.9218, 0.9033, 0.7146], ["Zn", 0.8342, 0.0023, 0.9442], ["Zn", 0.1585, 0.6568, 0.6559], ["O", 0.3797, 0.6507, 0.8073], ["Zn", 0.3697, 0.6972, 0.8835], ["N", 0.5228, 0.999, 0.9554], ["O", 0.9903, 0.4945, 0.6368], ["Zn", 0.8661, 0.543, 0.7562], ["Zn", 0.4975, 0.9921, 0.7155], ["O", 0.0687, 0.024, 0.7494], ["Zn", 0.5571, 0.7841, 0.8251], ["O", 0.168, 0.5465, 0.7597], ["Zn", 0.6568, 0.6662, 0.6562], ["O", 0.153, 0.4775, 0.9151], ["Zn", 0.5978, 0.789, 0.7244], ["O", 0.3558, 0.2636, 0.7515], ["Zn", 0.9996, 0.6784, 0.7011], ["O", 0.3552, 0.5291, 0.8681], ["O", 0.0142, 0.9345, 0.8546], ["O", 0.4623, 0.4176, 0.8053], ["O", 0.9882, 0.7368, 0.7427], ["Zn", 0.2532, 0.0872, 0.731], ["Zn", 0.09, 0.4668, 0.7196], ["O", 0.0893, 0.4723, 0.8265], ["O", 0.6814, 0.8289, 0.9608], ["Zn", 0.1437, 0.125, 0.8386], ["Zn", 0.8457, 0.7748, 0.837], ["Tm", 0.095, 0.8114, 0.8741], ["O", 0.5097, 0.5057, 0.9627], ["Zn", 0.7942, 0.9651, 0.7807], ["Zn", 0.0187, 0.8443, 0.9404], ["O", 0.331, 0.1666, 0.6374], ["Zn", 0.3201, 0.4906, 0.6503], ["Zn", 0.0878, 0.2066, 0.7631], ["Tm", 0.2888, 0.4468, 0.8256], ["O", 0.9281, 0.0677, 0.6882], ["Zn", 0.6658, 0.5685, 0.7111], ["O", 0.3261, 0.665, 0.6357], ["Zn", 0.1575, 0.164, 0.9382], ["O", 0.2006, 0.0445, 0.8068], ["O", 0.9072, 0.1894, 0.7761], ["O", 0.5094, 0.708, 0.9128], ["O", 0.5434, 0.8885, 0.8601], ["Tm", 0.3452, 0.4976, 0.9362], ["Zn", 0.3208, 0.1751, 0.8889], ["O", 0.3487, 0.2773, 0.8521], ["O", 0.6244, 0.2956, 0.9628], ["Zn", 0.6601, 0.839, 0.8849], ["O", 0.1874, 0.8516, 0.9591], ["O", 0.5306, 0.8664, 0.6902], ["Zn", 0.8794, 0.2176, 0.882], ["O", 0.4871, 0.9951, 0.636], ["O", 0.6461, 0.1333, 0.7389], ["O", 0.1664, 0.8276, 0.6371], ["O", 0.9989, 0.6859, 0.9115], ["O", 0.6635, 0.8302, 0.6359], ["O", 0.8501, 0.84, 0.7982], ["O", 0.8953, 0.3899, 0.7357], ["Zn", 0.6499, 0.1561, 0.6561], ["Zn", 0.3835, 0.9858, 0.9288], ["Tm", 0.2106, 0.7556, 0.7446], ["O", 0.8712, 0.4747, 0.7926], ["O", 0.7745, 0.9438, 0.7389], ["Zn", 0.3517, 0.697, 0.7004], ["O", 0.8522, 0.1762, 0.9599], ["O", 0.6376, 0.9503, 0.8005], ["O", 0.0076, 0.0093, 0.9601], ["N", 0.8061, 0.3092, 0.9084], ["O", 0.1039, 0.2979, 0.7256], ["O", 0.6575, 0.7151, 0.8523], ["O", 0.0575, 0.8689, 0.6862], ["Tm", 0.0395, 0.8746, 0.7824], ["Zn", 0.598, 0.0942, 0.7776], ["Zn", 0.5753, 0.3963, 0.9393], ["O", 0.9978, 0.5006, 0.9619], ["O", 0.2895, 0.7993, 0.9014], ["Zn", 0.6326, 0.2565, 0.8863], ["O", 0.8135, 0.1495, 0.6345], ["Zn", 0.9838, 0.3998, 0.7759], ["O", 0.9304, 0.6588, 0.8487], ["Zn", 0.6342, 0.0675, 0.8325], ["Zn", 0.4965, 0.8366, 0.6506], ["N", 0.4468, 0.1066, 0.8947], ["Zn", 0.5022, 0.2712, 0.8279], ["Tm", 0.551, 0.5025, 0.8694], ["O", 0.7189, 0.7436, 0.6944], ["O", 0.8123, 0.2543, 0.6853], ["O", 0.3312, 0.662, 0.9611], ["Zn", 0.11, 0.153, 0.6644], ["Zn", 0.5381, 0.4642, 0.7683], ["Zn", 0.9568, 0.3161, 0.656], ["O", 0.6771, 0.4684, 0.7443], ["Zn", 0.9782, 0.2445, 0.824], ["Zn", 0.9926, 0.0378, 0.8861], ["Zn", 0.6805, 0.1764, 0.9407], ["Zn", 0.3247, 0.9628, 0.8116], ["Zn", 0.181, 0.3671, 0.8854], ["O", 0.8209, 0.6644, 0.6354], ["O", 0.4221, 0.7896, 0.7408], ["Zn", 0.8262, 0.5109, 0.9103], ["Zn", 0.4901, 0.3252, 0.6561], ["O", 0.3523, 0.5337, 0.6886], ["O", 0.8163, 0.5317, 0.6914], ["O", 0.5155, 0.1408, 0.6857], ["O", 0.2997, 0.3097, 0.9122], ["N", 0.5115, 0.1185, 0.8106], ["Zn", 0.6849, 0.6695, 0.9399], ["N", 0.657, 0.529, 0.9097], ["O", 0.8514, 0.6973, 0.9605], ["O", 0.1511, 0.2597, 0.8025], ["Tm", 0.3367, 0.3732, 0.7146], ["Zn", 0.9696, 0.3507, 0.9364], ["Tm", 0.2979, 0.0128, 0.6718], ["O", 0.1385, 0.3223, 0.6397], ["Zn", 0.9906, 0.8278, 0.6485], ["Tm", 0.86, 0.1703, 0.7247], ["O", 0.2455, 0.1643, 0.6916]]}, "definitions": "The barrier for holes is the channel's valence edge less the insulator's, and that for electrons is the insulator's conduction edge less the channel's. By our own rule, the glass's valence edge passes over one filled level for every 20 anions, which in oxides usually puts it 0.2 to 0.7 eV under the highest, and with nitrogen can put it further. Its conduction edge passes over up to as many empty levels that are spread over fewer than ten atoms.", "run_times": ["r²SCAN and HSE06 on the channel's crystal in our DFT code (4 atoms): 11 s on 16 vCPUs (Intel Xeon).", "melt, quench and vibrations of the glass with PET-MAD, 6 runs (133 atoms): 1,304 to 1,911 s each on 4 vCPUs (Intel Xeon).", "r²SCAN relaxation of the glass in our DFT code, 6 runs (133 atoms): 238 to 992 s each on 16 vCPUs (AMD EPYC, Intel Xeon).", "levels of the glass in our DFT code, once with HSE06 and twice with dielectric-dependent PBE0, 6 runs (133 atoms): 801 to 1,155 s each on 16 vCPUs (Intel Xeon).", "melt and quench of the insulator on the channel with PET-MAD, 10 runs (310 atoms): 680 to 1,289 s each on 16 vCPUs (AMD EPYC, Intel Xeon).", "r²SCAN relaxation of the stack in our DFT code, 10 runs (400 atoms): 416 to 862 s each on 16 vCPUs (AMD EPYC, Intel Xeon)."]}